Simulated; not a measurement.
{"formula": "ZrVNi", "space_group": "Imma", "property": "Bader charges", "method": {"name": "r²SCAN, with Bader's analysis of the density", "program": "our DFT code", "known_error": "In our tests on over 100 crystals, our DFT code's and VASP's mean charges of an element differed by 0.01 e in the median, and by about 0.3 e at most, in perchlorates, where our DFT code's match a calculation with all the electrons."}, "notes": ["A Bader charge is not an oxidation state: in a salt it's usually smaller, and in an alloy it also counts how the atoms share the space.", "Our own script averages the atoms' charges, and gives any maximum of the density on a bond between two like atoms of a non-metal or metalloid to those atoms.", "Electrons between the atoms, as in an electride, count as an atom's unless the density has a maximum there.", "The remaining notes are on the crystal's structure and ground state.", "r²SCAN can give a metal moments that are too large, or that the real one lacks, and can choose the wrong order."], "caution": "The crystal's structure or ground state is in some doubt; see the notes after the results.", "structure": {"cell": {"a": 4.852, "b": 5.155, "c": 7.328}, "sites": [["Zr", "4e", 0, 0.25, 0.6209], ["V", "4c", 0.25, 0.25, 0.25], ["Ni", "4a", 0, 0, 0]], "relaxed_in": "r²SCAN", "starting_structure": "a calculated one from the Alexandria database"}, "values": {"mean_charges_e": {"Zr": 1.22, "V": 0.09, "Ni": -1.31}, "mean_basin_volumes_Å3": {"Zr": 15.1, "V": 13.8, "Ni": 16.9}}, "ground_state": {"method": "r²SCAN", "program": "our DFT code", "energy_above_hull_meV_per_atom": 99, "magnetic_order": "ferrimagnetic", "kind_of_order_is_decided_in_this_method": false}, "notes_on_the_results": {"notes": ["The remaining notes are on the crystal's structure and ground state.", "Another structure of this formula, one from the Materials Project in space group Amm2, lies 22 meV per atom below the crystal.", "The magnetic order is undecided, since the lowest states are too close to rank with confidence.", "In its magnetic order, a distortion shifts atoms by up to 0.02 Å, which is averaged out in the structure that is given."]}, "run_times": {"this_property": ["Our DFT code, r²SCAN single point with Bader charges (12 atoms, 512 k-points, spin-polarised): 2.6 min on 16 vCPUs (Intel Xeon)."]}}